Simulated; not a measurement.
{"formula": "Y3SiTe2", "space_group": "Immm", "property": "electric field gradients and quadrupole couplings", "method": {"name": "r²SCAN+rVV10", "program": "dft", "known_error": "In our tests on 74 crystals, 83 quadrupole couplings of various elements lay typically 10% from the measured ones, and within 25% four times in five, though small ones can be far off."}, "notes": ["The gradients are for atoms at rest. Vzz is the tensor's principal value of largest size. A site's number counts its element's sites in the structure's order.", "Spin–orbit coupling is left out, which can move the gradients at and beside Te. In our tests it moved some heavy elements' by next to nothing, and Bi's in Bi₂Se₃ by over half."], "caution": "Some of these results are doubtful; see the notes after them.", "values": {"sites": {"Y1": {"Vzz_1e21_V_per_m2": -6.76, "asymmetry": 0.05}, "Y2": {"Vzz_1e21_V_per_m2": 2.47, "asymmetry": 0.46}, "Si": {"Vzz_1e21_V_per_m2": 1.79, "asymmetry": 0.36, "Vzz_axis": "along b (towards a neighbouring Y)"}, "Te": {"Vzz_1e21_V_per_m2": -5.06, "asymmetry": 0.52}}}, "structure": {"cell": {"a": 4.247, "b": 6.022, "c": 13.027}, "sites": [["Y", "2a", 0, 0, 0], ["Y", "4i", 0, 0, 0.3546], ["Si", "2d", 0.5, 0, 0.5], ["Te", "4j", 0.5, 0, 0.1735]], "relaxed_in": "r²SCAN+rVV10", "starting_structure": "a calculated one, made by putting other elements into a structure from the Materials Project or the Crystallography Open Database and relaxing it with the learned potential PET-OMat"}, "ground_state": {"method": "r²SCAN+rVV10", "program": "dft", "energy_above_hull_meV_per_atom": 20, "magnetic_order": "none"}, "notes_on_the_results": {"notes": ["By Löwdin's projections, Si's p orbital along the axis of Vzz holds 1.12 electrons, and the two across it 1.16 each on average. These counts move charge from anions to cations, so they compare only between sites with like neighbours, and to about 0.03 electron. In our tests an imbalance of under 0.2 electron followed the gradient poorly.", "At Y1, Y2 and Te, a coarser mesh of k-points may change the gradient by up to a quarter, or by 0.04 × 10²¹ V/m² where it is small.", "The remaining notes are on the crystal's structure and ground state.", "The crystal lies 20 meV per atom above another structure of this formula, one built by analogy with a form of Nd₃SiTe₂, in space group Fddd."]}, "run_times": {"this_property": ["r²SCAN+rVV10 single point with electric field gradients, 2 runs (6 atoms): 11 s (1,125 k-points) and 14 s (2,560 k-points) on 16 vCPUs (AMD EPYC).", "r²SCAN+rVV10 single point (6 atoms, 540 k-points): 22 s on 4 vCPUs (AMD EPYC).", "Together these used 8.1 vCPU-minutes."]}}